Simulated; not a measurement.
{"formula": "In3PaBr7", "space_group": "Cm", "property": "refractive index and optical absorption", "method": {"name": "r²SCAN+rVV10 by independent particles, moved to HSE06's gap, without excitons, local fields, phonons or spin–orbit coupling", "program": "dft", "known_error": "We have no test on magnets, and in our tests on 54 other crystals with direct gaps over 1.2 eV, it missed the refractive index measured below the gap by 3% on average."}, "notes": ["Spin–orbit coupling, which is left out, splits a partly filled f shell, and may change the gap and this spectrum markedly.", "The onsets share the error of HSE06's gap. We have no test on such magnets, and in our tests on four magnetic dioxides of actinides HSE06 missed the measured gap by 0.3 eV on average.", "Coordinates of k are in the reciprocal axes of the conventional cell.", "The remaining notes are on the crystal's structure and ground state.", "Few compounds of Pa have been made, so a missing competing phase is likelier than usual.", "A partly filled 5f shell has several states in r²SCAN, and a calculation can end in one that is up to 0.1 eV per atom above the lowest, with another gap and another ranking of the magnetic orders.", "r²SCAN puts the filled 5f levels of protactinium too high and the empty ones too low, so the real gap may be much wider than r²SCAN's, as it was by 1.5 to 2 eV in our tests of three dioxides.", "With spin–orbit coupling a gap in r²SCAN+rVV10 is usually too narrow, so it needn't be nearer the real one than the gap without.", "r²SCAN+rVV10 can choose the wrong magnetic order, or give one to a crystal that really has none."], "caution": "Some of these results are doubtful; see the notes after them.", "values": {"refractive_index_at_long_wavelengths": 2.06, "electronic_permittivity": 4.22, "refractive_index_at_589_nm": 2.13, "refractive_index_at_589_nm_by_polarisation": {"nearly perpendicular to the ab plane": 2.08, "at 3° from a": 2.11, "along b": 2.21}, "birefringence_at_long_wavelengths": 0.1, "birefringence_at_589_nm": 0.125, "abbe_number": 18, "onset_of_direct_absorption_at_1_per_μm_eV": 3.81, "onset_above_band_gap_eV": 0.93, "onset_of_direct_absorption_at_10_per_μm_eV": 3.96, "direct_absorption_at_589_nm_per_μm": 0, "efficiency_of_an_ideal_solar_cell_0.5_μm_thick_by_direct_absorption_percent": 1.8}, "structure": {"cell": {"a": 11.278, "b": 9.477, "c": 9.207, "beta": 128.93}, "sites": [["In", "2a", 0, 0, 0], ["In", "4b", 0.0089, 0.3071, 0.3906], ["Pa", "2a", 0.4235, 0, 0.8329], ["Br", "2a", 0.0973, 0, 0.4582], ["Br", "2a", 0.2534, 0, -0.0435], ["Br", "2a", 0.6451, 0, 0.7848], ["Br", "4b", 0.1225, 0.3156, 0.1483], ["Br", "4b", 0.3636, 0.2777, 0.6638]], "relaxed_in": "r²SCAN+rVV10", "starting_structure": "a calculated one from the Alexandria database"}, "ground_state": {"method": "r²SCAN+rVV10", "program": "dft", "energy_above_hull_meV_per_atom": 43, "magnetic_order": "ferromagnetic", "kind_of_order_is_decided_in_this_method": false}, "notes_on_the_results": {"notes": ["Every transition is moved up by 1.86 eV, which makes the least direct gap 2.88 eV, as in HSE06. That is also its band gap.", "The transition across r²SCAN+rVV10's least direct gap, at the zone-boundary point k = (0, 1, 0), is forbidden or nearly so: its Kane energy 2|p|²/m is under 0.01 eV. The first transition at that point whose mean Kane energy is 1 eV or more lies 1.98 eV higher.", "Direct absorption that is under 1 per μm, but can still matter in a thick piece, begins at the least direct gap of 2.88 eV.", "Some polarisation reaches 1 per μm at 2.91 eV, but from 3.12 to 3.80 eV none does, and only at 3.83 eV do they all. The first polarisation lies along b and the last nearly perpendicular to the bc plane, 90° apart. In between, the strongest absorption falls back to 0.00 per μm, at 3.26 eV.", "Up to 10 eV, the mean ε₂, smoothed by 0.1 eV, has a peak of 6.4 at 7.4 eV.", "Sunlight (AM1.5G) offers 2.6 mA/cm² above the band gap of 2.88 eV, of which a film 500 nm thick on a mirror, with no reflection at its front, absorbs 0.8. With only the radiative loss of a perfect absorber with that gap, a film's efficiency would be 1.8%. That is as uncertain as the absorption near the edge.", "The shift exceeds the gap that it corrects, so the strength of the absorption near the edge is uncertain. Where that absorption is strong, the index is uncertain too, even at long wavelengths. In a magnet one shift for all transitions is crude, and those within an ion's own shell, which colour many such crystals, are missing. With Pa, spin–orbit coupling could lower the edge by anything from almost nothing to about 1.2 eV, and no value from this spectrum is corrected for that. If p, d or f levels of Pa form a band edge, spin–orbit coupling mixes them, which can brighten a weak or forbidden transition, though not one that parity forbids, and can shrink the spread between polarisations. r²SCAN+rVV10 misplaces the f levels of Pa, so the transitions from or to them are unreliable.", "A weaker band lies below the main absorption, and the onset at 1 per μm may be either's.", "The remaining notes are on the crystal's structure and ground state.", "The ground state's moments on protactinium are the spins alone, without the orbital moments that spin–orbit coupling brings. The real moments on protactinium, and their order, may be quite different, or they may vanish.", "The magnetic order is undecided, since the lowest states are too close to rank with confidence. The spins lie 7.4 Å or more apart and hardly couple, so they would be paramagnetic at all but the lowest temperatures."]}, "run_times": {"this_property": ["HSE06 single point with band energies, 2 runs (11 atoms, 3×3×3 k-mesh, bands at 6 k-points, spin-polarised): 7.2 to 7.3 min each on 16 vCPUs (Intel Xeon).", "PBEsol+U single point, 2 runs (11 atoms, 9 k-points, spin-polarised): 16 to 34 s each on 4 vCPUs (Intel Xeon).", "PBEsol+U search for the lowest filling of the orbitals (11 atoms, 9 k-points, spin-polarised, light settings): 43 s on 4 vCPUs (Intel Xeon).", "r²SCAN+rVV10 single point with independent-particle optics, 2 runs (11 atoms, 128 k-points, spin-polarised): 2.9 min (1 k-point for the optics, 31 empty bands) and 9.5 min (78 empty bands, k·p interpolation between the k-points) on 16 vCPUs (Intel Xeon).", "Together these used 7.2 vCPU-hours."]}}